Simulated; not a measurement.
{"material": "amorphous Pr₀.₇Al₀.₃O₁.₅ on Ge₇Sn", "family": "amorphous insulators on silicon, germanium and other cubic channels", "design": {"channel": "Ge7Sn", "host": "Pr", "guest": "Al", "share": 0.3, "nitrogen": 0}, "what": "one cell of amorphous Pr₀.₇Al₀.₃O₁.₅", "formula": "Al12Pr28O60", "method": "Quenched from the melt with the learned potential PET-MAD, which also gave the vibrations, and relaxed with its cell in r²SCAN (our DFT code). The gap with vibrations is from one snapshot, so its difference from the gap at rest is noisy. A gap is at Γ. It passes over one filled level for every 20 anions, and up to as many empty ones that are spread over fewer than ten atoms. The optical permittivity is from r²SCAN in VASP.", "check_against_measurements": {"summary": "This method failed its check, against internal photoemission from one group on 12 channels and photoemission from seven groups on silicon. Between channels, a change in the insulator's conduction edge over the channel's valence edge was 0.68 eV off (root mean square), where 0.5 was allowed and predicting no change gives 0.70. A change of insulator was 0.69 eV off for electrons, against 0.64, and 0.87 for holes, against 0.92. Without silica, both were about twice as far off as predicting no change. Against internal photoemission, the conduction edges of insulators other than silica lay 0.5 eV too low on silicon, on average, and 0.5 eV too high on germanium. Barriers for holes were 0.7 eV too high on average, and Al₂O₃'s and HfO₂'s on silicon 0.9 to 2.3 eV too high. Nine of the alloy channels weren't compared, SiGe among them. The channel's gap, which the barrier for electrons subtracts, is unchecked, as are the density, the permittivity and the bonds.", "properties": {}}, "known_limit": "Where our DFT code holds a lanthanide's 4f shell in the core, it uses pslibrary's PAW files with an added f projector. That projector was set by agreement with VASP, so a repeat in VASP isn't wholly independent.", "caveats": ["The learned potential treated Pr as La. DFT has Pr with its 4f shell in the core, so the edges leave out any 4f levels.", "By our own rule, a cell is partly crystallised if its cations' strongest Bragg peak is over half a perfect crystal's. Glassy ones have 0.15 to 0.4 of it, and some lie between.", "The hybrid's gaps of these glasses can miss those of real films by about 2 eV either way. Silica's is 9.9 eV against a measured 8.9 (Afanas'ev and Stesmans, 2000)."], "quench_ps": 13.8, "partly_crystallised": false, "density_g_cm3": 5.666, "optical_permittivity_zz": 3.853, "gap_ev": {"r2scan": 3.899, "hse06": 4.852, "dielectric_dependent_pbe0": 5.674, "dielectric_dependent_pbe0_with_vibrations": 5.507}, "cations": {"Al": {"anions_around": 4.167, "median_bond_angstrom": 1.776}, "Pr": {"anions_around": 6.679, "median_bond_angstrom": 2.463}}, "largest_force_left_ev_angstrom": 0.05, "structure_from_learned_potential": {"lattice_angstrom": [[11.606, 0.0, 0.0], [0.0, 11.606, 0.0], [0.0, 0.0, 11.606]], "sites_fractional": [["Pr", 0.4535, 0.5607, 0.2545], ["Pr", 0.013, 0.3075, 0.6485], ["O", 0.2656, 0.7623, 0.4652], ["Al", 0.4014, 0.9868, 0.9635], ["Al", 0.3448, 0.3472, 0.4619], ["O", 0.0532, 0.0178, 0.3986], ["Pr", 0.2624, 0.0389, 0.4233], ["Al", 0.3552, 0.8696, 0.2196], ["O", 0.6371, 0.2071, 0.196], ["O", 0.1119, 0.9318, 0.0053], ["Pr", 0.9361, 0.2795, 0.0267], ["O", 0.2265, 0.2542, 0.5036], ["Pr", 0.082, 0.798, 0.3639], ["Al", 0.2649, 0.1894, 0.6375], ["O", 0.6902, 0.4752, 0.8643], ["O", 0.3578, 0.7256, 0.1703], ["O", 0.0386, 0.808, 0.5585], ["Pr", 0.6939, 0.0315, 0.0682], ["O", 0.4073, 0.9686, 0.1145], ["O", 0.1128, 0.1861, 0.0118], ["Pr", 0.0838, 0.5509, 0.8189], ["Pr", 0.9441, 0.8371, 0.9667], ["Pr", 0.8362, 0.1164, 0.3666], ["O", 0.6164, 0.4557, 0.2655], ["O", 0.7491, 0.3123, 0.4071], ["O", 0.4922, 0.67, 0.4273], ["O", 0.0, 0.9009, 0.7718], ["O", 0.5446, 0.9877, 0.9139], ["Pr", 0.2142, 0.8312, 0.6747], ["O", 0.9911, 0.3359, 0.4445], ["Pr", 0.2131, 0.5682, 0.5137], ["O", 0.352, 0.1266, 0.9327], ["Al", 0.6947, 0.3291, 0.2661], ["O", 0.462, 0.3484, 0.862], ["Al", 0.6615, 0.9729, 0.541], ["Pr", 0.7621, 0.7865, 0.2448], ["Pr", 0.6873, 0.6774, 0.9374], ["Pr", 0.5297, 0.8456, 0.7513], ["O", 0.7436, 0.8378, 0.0578], ["Pr", 0.0836, 0.0394, 0.1647], ["O", 0.2377, 0.1587, 0.263], ["O", 0.7564, 0.661, 0.5022], ["Pr", 0.2759, 0.3231, 0.964], ["Pr", 0.8926, 0.5113, 0.4532], ["Al", 0.6107, 0.6861, 0.5264], ["Pr", 0.143, 0.062, 0.8596], ["O", 0.4213, 0.3407, 0.1098], ["O", 0.4088, 0.1499, 0.609], ["O", 0.2478, 0.6432, 0.7116], ["O", 0.5706, 0.654, 0.6677], ["O", 0.8445, 0.1789, 0.5821], ["O", 0.214, 0.9104, 0.2585], ["O", 0.6201, 0.0861, 0.4512], ["O", 0.6843, 0.1958, 0.9125], ["O", 0.3907, 0.877, 0.6052], ["O", 0.2945, 0.4401, 0.3525], ["O", 0.761, 0.9814, 0.2522], ["Pr", 0.9902, 0.014, 0.5903], ["Al", 0.4233, 0.8098, 0.4687], ["O", 0.05, 0.5099, 0.618], ["O", 0.8325, 0.5862, 0.2782], ["Pr", 0.4341, 0.1778, 0.2112], ["O", 0.9575, 0.1936, 0.2178], ["O", 0.6072, 0.2706, 0.6136], ["O", 0.6267, 0.0213, 0.6823], ["O", 0.2121, 0.2601, 0.7581], ["Pr", 0.8571, 0.7609, 0.6567], ["Pr", 0.1141, 0.3228, 0.2973], ["O", 0.3273, 0.891, 0.8665], ["O", 0.7801, 0.3836, 0.1449], ["O", 0.2715, 0.5155, 0.91], ["O", 0.9836, 0.141, 0.7636], ["O", 0.0854, 0.6791, 0.9713], ["O", 0.9604, 0.8022, 0.1964], ["O", 0.7515, 0.8439, 0.8048], ["O", 0.3645, 0.4399, 0.5787], ["O", 0.9414, 0.3926, 0.8381], ["O", 0.4793, 0.6816, 0.8895], ["Al", 0.7458, 0.2939, 0.5631], ["Pr", 0.436, 0.5225, 0.753], ["O", 0.8319, 0.5974, 0.0557], ["O", 0.8114, 0.411, 0.6379], ["O", 0.45, 0.2532, 0.4045], ["O", 0.8103, 0.942, 0.5325], ["Pr", 0.5143, 0.1664, 0.7902], ["O", 0.1931, 0.052, 0.6292], ["Pr", 0.2985, 0.7106, 0.974], ["Al", 0.8182, 0.4704, 0.7829], ["Pr", 0.6057, 0.3583, 0.0022], ["Al", 0.7385, 0.5334, 0.171], ["O", 0.8726, 0.6144, 0.7897], ["O", 0.5913, 0.8397, 0.5216], ["O", 0.0701, 0.4074, 0.1131], ["O", 0.8747, 0.0442, 0.9846], ["Al", 0.5284, 0.1858, 0.5169], ["O", 0.6199, 0.6266, 0.1326], ["O", 0.067, 0.5895, 0.3586], ["Pr", 0.8022, 0.0595, 0.7941], ["Pr", 0.0056, 0.594, 0.148], ["O", 0.4209, 0.9095, 0.3515]]}, "structure_after_r2scan": {"lattice_angstrom": [[11.307, -0.089, 0.008], [-0.089, 11.895, -0.099], [0.008, -0.099, 11.397]], "sites_fractional": [["Pr", 0.4525, 0.5752, 0.2554], ["Pr", 0.0111, 0.3099, 0.6464], ["O", 0.2663, 0.7612, 0.4678], ["Al", 0.3956, 0.9859, 0.9602], ["Al", 0.3462, 0.35, 0.4646], ["O", 0.0469, 0.0235, 0.3926], ["Pr", 0.2591, 0.0431, 0.4278], ["Al", 0.3528, 0.8749, 0.2185], ["O", 0.6569, 0.1962, 0.2054], ["O", 0.1222, 0.9312, 0.0079], ["Pr", 0.933, 0.2725, 0.0185], ["O", 0.2247, 0.2567, 0.5074], ["Pr", 0.0846, 0.7968, 0.3615], ["Al", 0.2613, 0.1935, 0.6428], ["O", 0.6759, 0.4788, 0.8561], ["O", 0.3547, 0.7327, 0.169], ["O", 0.033, 0.8188, 0.5554], ["Pr", 0.6985, 0.0205, 0.0768], ["O", 0.4041, 0.9763, 0.1155], ["O", 0.1152, 0.1852, 0.0142], ["Pr", 0.0881, 0.5456, 0.8212], ["Pr", 0.9519, 0.8325, 0.9756], ["Pr", 0.8259, 0.1281, 0.3567], ["O", 0.6027, 0.4417, 0.2243], ["O", 0.7427, 0.3276, 0.4041], ["O", 0.4898, 0.6744, 0.4256], ["O", 0.9967, 0.9052, 0.7745], ["O", 0.5461, 0.9891, 0.9196], ["Pr", 0.2086, 0.8332, 0.675], ["O", 0.9958, 0.3471, 0.439], ["Pr", 0.2213, 0.5711, 0.516], ["O", 0.3411, 0.1139, 0.9083], ["Al", 0.6978, 0.3319, 0.2575], ["O", 0.4619, 0.3416, 0.856], ["Al", 0.6538, 0.9747, 0.5448], ["Pr", 0.7644, 0.7763, 0.2481], ["Pr", 0.6897, 0.6785, 0.9342], ["Pr", 0.5242, 0.8438, 0.7553], ["O", 0.7496, 0.8333, 0.0583], ["Pr", 0.084, 0.0454, 0.1669], ["O", 0.2399, 0.159, 0.2658], ["O", 0.762, 0.6743, 0.4931], ["Pr", 0.2737, 0.3181, 0.9601], ["Pr", 0.8997, 0.5151, 0.4567], ["Al", 0.6129, 0.6929, 0.5246], ["Pr", 0.1315, 0.062, 0.8587], ["O", 0.4256, 0.3041, 0.096], ["O", 0.406, 0.1518, 0.6128], ["O", 0.2455, 0.6528, 0.7206], ["O", 0.5759, 0.6599, 0.6675], ["O", 0.8513, 0.1874, 0.5618], ["O", 0.2109, 0.9154, 0.2621], ["O", 0.6164, 0.0854, 0.4538], ["O", 0.6938, 0.191, 0.9199], ["O", 0.3872, 0.8881, 0.6058], ["O", 0.299, 0.4411, 0.3528], ["O", 0.7608, 0.9697, 0.2638], ["Pr", 0.9855, 0.0203, 0.5854], ["Al", 0.4232, 0.8173, 0.47], ["O", 0.0546, 0.5126, 0.6179], ["O", 0.832, 0.5746, 0.2778], ["Pr", 0.4434, 0.1661, 0.2178], ["O", 0.9548, 0.1972, 0.2142], ["O", 0.6117, 0.267, 0.6195], ["O", 0.6166, 0.019, 0.6882], ["O", 0.1987, 0.2667, 0.7597], ["Pr", 0.858, 0.7647, 0.6585], ["Pr", 0.119, 0.3218, 0.2889], ["O", 0.331, 0.8799, 0.8649], ["O", 0.7891, 0.3819, 0.1371], ["O", 0.2792, 0.512, 0.911], ["O", 0.9694, 0.1434, 0.7624], ["O", 0.085, 0.6758, 0.9744], ["O", 0.9641, 0.7871, 0.1933], ["O", 0.7442, 0.8389, 0.8105], ["O", 0.369, 0.444, 0.5826], ["O", 0.9375, 0.396, 0.8383], ["O", 0.4857, 0.6806, 0.8927], ["Al", 0.7478, 0.2986, 0.5587], ["Pr", 0.4512, 0.5164, 0.7616], ["O", 0.8275, 0.5874, 0.049], ["O", 0.8132, 0.4147, 0.6347], ["O", 0.4518, 0.2547, 0.4076], ["O", 0.8025, 0.9427, 0.5647], ["Pr", 0.5155, 0.1603, 0.7943], ["O", 0.1888, 0.0571, 0.6343], ["Pr", 0.298, 0.7091, 0.969], ["Al", 0.8145, 0.4745, 0.7827], ["Pr", 0.6087, 0.3504, 0.0006], ["Al", 0.7355, 0.5307, 0.1655], ["O", 0.8702, 0.6156, 0.7894], ["O", 0.5872, 0.8415, 0.5192], ["O", 0.0805, 0.4053, 0.1029], ["O", 0.8839, 0.0392, 0.9952], ["Al", 0.5277, 0.1868, 0.5206], ["O", 0.6246, 0.6407, 0.153], ["O", 0.0732, 0.5958, 0.3569], ["Pr", 0.7979, 0.041, 0.8017], ["Pr", 0.0047, 0.5838, 0.1474], ["O", 0.4202, 0.915, 0.3529]]}, "run_times": ["r²SCAN and HSE06 on the channel's crystal in our DFT code (8 atoms): 55 s on 16 vCPUs (Intel Xeon).", "melt, quench and vibrations of the glass with PET-MAD, 6 runs (100 atoms): 1,704 to 2,248 s each on 4 vCPUs (AMD EPYC).", "r²SCAN relaxation of the glass in our DFT code, 6 runs (100 atoms): 174 to 504 s each on 16 vCPUs (AMD EPYC).", "levels of the glass in our DFT code, once with HSE06 and twice with dielectric-dependent PBE0, 6 runs (100 atoms): 369 to 970 s each on 16 vCPUs (AMD EPYC, Intel Xeon).", "melt and quench of the insulator on the channel with PET-MAD, 10 runs (229 atoms): 411 to 1,813 s each on 16 vCPUs (AMD EPYC, Intel Xeon).", "r²SCAN relaxation of the stack in our DFT code, 10 runs (229 atoms): 398 to 864 s each on 16 vCPUs (AMD EPYC, Intel Xeon)."]}